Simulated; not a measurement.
{"formula": "Sc4AuZn3", "space_group": "P4/mmm", "property": "electric field gradients and quadrupole couplings", "method": {"name": "r²SCAN", "program": "dft", "known_error": "These runs use's own PAW data, which differ from the ground state's."}, "notes": ["The gradients are for atoms at rest. Vzz is the tensor's principal value of largest size. A coupling is the size of eQVzz/h, for the isotope's tabulated quadrupole moment Q (Stone, IAEA, INDC(NDS)-0833, 2021). A site's number counts its element's sites in the structure's order.", "Spin–orbit coupling is left out, which can move the gradients at and beside Au. In our tests it moved some heavy elements' by next to nothing, and Bi's in Bi₂Se₃ by over half."], "caution": "Some of these results are doubtful; see the notes after them.", "values": {"sites": {"Sc": {"Vzz_1e21_V_per_m2": -0.94, "asymmetry": 0.8, "isotope": "45Sc", "quadrupole_coupling_size_MHz": 4.99, "highest_NQR_line_MHz": 0.997}, "Au": {"Vzz_1e21_V_per_m2": 0.99, "asymmetry": 0.0, "Vzz_axis": "along c", "isotope": "197Au", "quadrupole_coupling_size_MHz": 13.0, "highest_NQR_line_MHz": 6.52}, "Zn1": {"Vzz_1e21_V_per_m2": 2.95, "asymmetry": 0.0, "isotope": "67Zn", "quadrupole_coupling_size_MHz": 8.69, "highest_NQR_line_MHz": 2.61}, "Zn2": {"Vzz_1e21_V_per_m2": -2.67, "asymmetry": 0.0, "isotope": "67Zn", "quadrupole_coupling_size_MHz": 7.87, "highest_NQR_line_MHz": 2.36}, "Zn3": {"Vzz_1e21_V_per_m2": 0.19, "asymmetry": 0.0, "isotope": "67Zn", "quadrupole_coupling_size_MHz": 0.574, "highest_NQR_line_MHz": 0.172}}}, "structure": {"cell": {"a": 4.728, "c": 6.671}, "sites": [["Sc", "4i", 0, 0.5, 0.2526], ["Au", "1a", 0, 0, 0], ["Zn", "1b", 0, 0, 0.5], ["Zn", "1c", 0.5, 0.5, 0], ["Zn", "1d", 0.5, 0.5, 0.5]], "relaxed_in": "r²SCAN", "starting_structure": "a guess, made by putting other elements into another crystal's structure, and relaxing or resizing it with learned potentials"}, "ground_state": {"method": "r²SCAN", "program": "dft", "energy_above_hull_meV_per_atom": 0, "magnetic_order": "none"}, "notes_on_the_results": {"notes": ["At Au, a coarser mesh of k-points changes the gradient by 6%.", "By Löwdin's projections in the DFT code, Au's d orbitals hold 9.56 electrons, and dxy + dx²−y² − (dxz + dyz)/2 − dz² is +0.01, with z along the axis of Vzz. These counts move charge from anions to cations, so they compare only between sites with like neighbours, and to about 0.03 electron. A positive imbalance makes Vzz more positive, but uneven p orbitals, which aren't counted, often outweigh it.", "The gradient at Au is less sure than the known error says. Those of linear gold(I) were 11 to 38% too small, and those of square-planar gold(III) up to 1.9 mm/s off, most of all where the measured one is near zero.", "At Sc, Zn1, Zn2 and Zn3, a coarser mesh of k-points may change the gradient by up to a quarter, or by 0.04 × 10²¹ V/m² where it is small."]}, "run_times": {"this_property": ["r²SCAN single point with electric field gradients (8 atoms, 2,592 k-points): 58 s on 4 vCPUs (Intel Xeon).", "r²SCAN single point with electric field gradients on a coarser k-mesh as a check (8 atoms, 1,280 k-points): 18 s on 4 vCPUs (Intel Xeon).", "r²SCAN single point (8 atoms, 576 k-points): 20 s on 4 vCPUs (AMD EPYC).", "Together these used 6.4 vCPU-minutes."]}}